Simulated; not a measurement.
{"defect": "a dangling bond on Si, backed by three O", "passivant": "Cl", "place": "3.6 Å into the amorphous SiO₂ from interface 2, strained Si₀.₇₅Ge₀.₂₅(001) under SiO₂", "stack": "SiO₂ on strained Si₀.₇₅Ge₀.₂₅(001)", "series": ["one dangling bond's passivants (at H113, a dangling bond on Si, backed by three O) in a stack of SiO₂ on strained Si₀.₇₅Ge₀.₂₅(001), by the passivant", "Cl on the dangling bonds in a stack of SiO₂ on strained Si₀.₇₅Ge₀.₂₅(001)", "Cl, at the dangling bond that H113 leaves in a stack of SiO₂ on Si(001) (model 3), and in stacks of the same bonding, by the channel's share of Ge"], "model": "The clean cell has 208 atoms and is 10.9 × 10.9 Å in the plane. It repeats 18 Å of Si₀.₇₅Ge₀.₂₅ and 12 Å of amorphous SiO₂, with no vacuum. In the plane the Si₀.₇₅Ge₀.₂₅ has r²SCAN's lattice constant of Si (a = 5.444 Å). The alloy is ordered, but its atoms that bond to the film's anions are all Si, and so are those that bear H. Its band edges are those of a 16-atom cell of another order, which in r²SCAN lay within 0.06 eV (about 10% of the gap) of the mean of six random 64-atom ones. The film is one small, fully bonded network of about 2.2 g/cm³, which stands in for the glass. The channel's atoms with one, two and three bonds to O number 2, 5 and 2 at interface 1, and 2, 5 and 0 at interface 2. The cell has the bonds of a model of SiO₂ on Si(001). That is one of 48 networks that were annealed by switching bonds under a model of springs, with six H atoms on chosen sorts of site. The learned potential PET-MAD relaxed the lowest, and r²SCAN chose among eight for a low energy, a clean gap, a small field in the channel and a usual density. The cell was aged until 47 anneals and pushes with PET-MAD proposed nothing that r²SCAN put 0.01 eV lower. r²SCAN then relaxed its atoms and its period. A real interface has many local structures, and this is only one. The disorder of so small a cell leaves a built-in field of about 0.5 V/nm in the film, in HSE06, which shifts its levels with depth. The alloy's order has two planes of pure Si and two of half Ge in turn, which a trend with depth will follow. The three planes beside interface 2 have no Ge.", "method": "Plane-wave PAW DFT in our DFT code, with waves that fade out about a cutoff of 510 eV and end at 561, the one k-point (¼, ¼, ¼) and 0.01 eV of Gaussian smearing. The meta-GGA r²SCAN and the screened hybrid HSE06 each relaxed all the atoms, at a fixed lattice. The learned potential PET-MAD, which knows no charge, relaxed 12 starts of the bare defect and 38 with the passivant, and proposed their forms. Rough neutral single points, and then the relaxed states' orbitals, suggested which charges could be stable with the Fermi level between about -1.6 and 2.5 eV on HSE06's scale below. No charge past ±4 was tried, nor past ±2 in a cell that differs from the clean one only by an O atom or an added H. r²SCAN relaxed the likeliest forms, and any that were built by rule, with the charge +1, 0 or −1 when bare and 0 with the passivant. In each charge that the passivated one held, it also relaxed any new form among the lowest two that another learned potential found from those forms and 32 or more distortions. For the passivated defect that search had two rounds, whose starts and forms are counted together, repeats included. The second had more and other distortions, and handed up to twice as many forms to r²SCAN. HSE06 relaxed the lowest of them, and further starts. Each charge's lowest state was then solved again with a free spin and a search for lower electronic states. A charge counts only if it stays at the defect, and its periodic images are removed by this study's own solution of Komsa and Pasquarello's model for layered dielectrics. The single points are only of the charges that HSE06 holds. So small a cell can't show a shallow level. A layer's band edges are calculated apart, in the same functional on a k-mesh, and lined up by the potential at its inner atoms. They are the bulk material's, and lack a thin layer's confinement, though a monolayer's are those of the lone sheet. A crystal's have r²SCAN's shift from spin–orbit coupling, which nothing else has, and a glass's lie in the tails of its bands. No energy has vibrations or temperature.", "known_errors": "Against 10 measured activation energies of H₂'s reaction with dangling bonds and of the H's loss, with zero-point terms, HSE06 was 0.35 eV off on average (16% of their size). That missed our marks, but beat predicting no change between like cases. The others' mean misses were: HISS 0.36 eV (17%), r²SCAN 0.39 eV (18%). At the Si and Ge of a channel, its barriers counted from H₂ in the gas were on average 0.33 eV too low (21%), and its energies to free an H atom 0.48 eV too high (18%). Some of the measured barriers count from H₂ dissolved in the oxide, which could move that first error by 0.1 eV (6%) either way. Those are all in Si, SiGe, SiC or SiO₂, and no other material's, passivant's or step's energy was checked. r²SCAN's anharmonic X–H stretches were on average 2.6% from 12 measured ones, some of them on free surfaces. That failed our check, as it did no better between like cases than predicting no change. Against 10 measured levels of dangling bonds at Si and SiC under SiO₂, HSE06 was 0.58 eV off on average (28% of the gap). That failed our check, as it did no better between like cases than predicting no change. On Si its +1/0 levels were on average 0.31 eV too low (28%), and its 0/−1 levels 0.13 eV too high (12%). On SiC those of a C adatom over a second-layer C, which may not be the measured centre, were 2.01 eV too high (62%). Against 46 measured levels of main-group defects in bulk crystals, placed in the middle of such stacks' channels, HSE06 gave a value for 43, and was 0.13 eV off on average (7% of the gap). That missed our marks, but beat predicting no change between like cases. Against 24 measured levels of transition metals placed likewise, HSE06 was 0.18 eV off on average (13% of the gap). That passed our check. Against 9 measured levels in insulators, which are less surely assigned, HSE06 gave a value for 7, and was 0.54 eV off on average (8% of the insulator's calculated gap), mostly too low. That missed our marks, but beat predicting no change between like cases. Against 36 measured valence offsets at insulators, HSE06 was 0.73 eV off on average (36% of their size), mostly too low. That missed our marks, but beat predicting no change between like cases. HSE06's isotropic hyperfine couplings were a median of 22% from 9 measured ones. That missed our marks, but beat predicting no change between like cases. A 4×4 k-mesh moved r²SCAN's formation energies of seven defects by up to 0.03 eV (about 1%) in a stack on Si that is 12 Å wide, and a Si vacancy's by 0.18 eV (about 5%) in one of 11 Å. The search for forms had one round unless the method says two, and it can miss a lower one, above all in a glass. After one round, a harder search put some charge over 0.1 eV lower in r²SCAN in 18 of 70 random defects, by 0.55 eV on average (19% of those formation energies) and up to 1.3. After two, a third round did so in 8 of 50 others, by 0.47 eV on average (23% of those formation energies) and up to 1.0. A state with fewer than two unpaired electrons had our DFT code's light search for lower electronic states, and its standard one lowered none of 180 such states. In 139 defects, VASP's r²SCAN levels on the same structures differed by 0.02 eV on average (0.8% of the first layer's HSE06 gap). In 73 cases drawn at random, a wider search from another seed found a passivated form over 0.1 eV lower in r²SCAN for 21, by up to 3.44 eV (74% of its binding energy). In 69 cases, VASP's r²SCAN binding energy on the same structures differed by 0.03 eV on average (0.5%).", "notes": ["The stack was built round an H atom at this site, so a larger passivant may have less room than one that was there as the insulator grew.", "In each charge the search preferred forms in which the passivant stays as a cap on that atom. One with other bonds can be lower.", "Bare: In r²SCAN the search found a lower electronic state for charge −1, whose energy is given without a relaxation of its own.", "Bare: In charge 0 the atoms ended in different forms in HSE06 and r²SCAN, so part of their difference is one of structure.", "Bare: The defect may have further levels in its own layer's wider gap, since a charge whose orbital lies in the bands of Si₀.₇₅Ge₀.₂₅ can't be kept on it here.", "Bare: At a level outside the gap of Si₀.₇₅Ge₀.₂₅, one of the two charges would in time give its carrier to those bands. It stays at the defect here, since this thin cell's gap is wider or its own atoms hold it.", "With the passivant: No other charge was run, as no form had an orbital at the defect that could take one in that range. This cell can't show a shallow level.", "With the passivant: The defect may have further levels in its own layer's wider gap, since a charge whose orbital lies in the bands of Si₀.₇₅Ge₀.₂₅ can't be kept on it here."], "conventions": "Edges, levels and orbitals count from each functional's own valence edge of Si₀.₇₅Ge₀.₂₅, where that layer comes nearest to the bare defect. A built-in field makes that edge vary with depth, which moves any energy that changes the charge. A binding energy is what it takes to remove the passivant, and a reaction energy is negative where passivation gives energy off. An energy at an edge or at mid-gap has the Fermi level there in Si₀.₇₅Ge₀.₂₅, and each defect in its lowest held charge. Atoms keep their numbers in the clean stack, added ones follow those, and z runs across the layers. Each near atom is at its periodic image nearest the defect, so a bond may cross the cell's edge. An IAO charge is an atom's charge in our DFT code's intrinsic atomic orbitals.", "band_edges_eV": {"HSE06": {"Si₀.₇₅Ge₀.₂₅": {"valence": 0.0, "conduction": 0.91}, "amorphous SiO₂": {"valence": -4.18, "conduction": 3.29}}, "HISS": {"Si₀.₇₅Ge₀.₂₅": {"valence": 0.0, "conduction": 1.17}, "amorphous SiO₂": {"valence": -4.69, "conduction": 3.85}}, "TASK": {"Si₀.₇₅Ge₀.₂₅": {"valence": 0.0, "conduction": 0.84}, "amorphous SiO₂": {"valence": -3.93, "conduction": 4.56}}, "r²SCAN": {"Si₀.₇₅Ge₀.₂₅": {"valence": 0.0, "conduction": 0.57}, "amorphous SiO₂": {"valence": -3.56, "conduction": 2.8}}, "G₀W₀ from HSE06, in the bulk crystal, on HSE06's scale, with no like correction to the defect's levels": {"known_error": "G₀W₀'s edges aren't shown to be better than the hybrids'. It has no vertex terms or vibrations, its gap of Si is 1.41 eV, or 26% over the 1.12 measured at room temperature, and a start from r²SCAN made seven crystals' gaps 6 to 15% narrower.", "Si₀.₇₅Ge₀.₂₅": {"valence": -0.55, "conduction": 0.63}}}, "binding_energy_eV": {"against a free Cl atom": {"with both in charge 0": {"HSE06": 4.92, "HISS": 4.95, "r²SCAN": 5.01}, "at the valence edge": {"HSE06": 4.92, "HISS": 4.94, "r²SCAN": 5.01}, "at mid-gap": {"HSE06": 4.92, "HISS": 4.95, "r²SCAN": 5.01}, "at the conduction edge": {"HSE06": 4.92, "HISS": 4.95, "r²SCAN": 5.01}}}, "reaction_energy_at_mid-gap_eV": {"exchanging atoms with Cl₂ molecules": {"HSE06": -3.61, "HISS": -3.74, "r²SCAN": -3.71}, "from HCl, giving off 1/2 H₂": {"HSE06": -2.64, "HISS": -2.72, "r²SCAN": -2.75}}, "effect on the gap of Si₀.₇₅Ge₀.₂₅": {"bare, it is neutral across the gap; with the passivant, it is neutral across the gap": ["HSE06", "r²SCAN"], "bare, it has a deep level in the gap; with the passivant, it is neutral across the gap": ["HISS"]}, "lowest_held_charges_as_the_Fermi_level_rises_through_that_gap": {"bare": {"HSE06": ["0"], "HISS": ["+1", "0"], "TASK": ["0"], "r²SCAN": ["0"]}, "passivated": {"HSE06": ["0"], "HISS": ["0"], "r²SCAN": ["0"]}}, "charge_transition_levels_eV": {"bare": {"+1/0": {"HSE06": -0.17, "HISS": 0.01, "TASK": -0.55, "r²SCAN": -0.5}}, "passivated": "No deep level was found."}, "agreement_of_the_functionals": {"spread_of_the_binding_energy_at_mid-gap": "0.09 eV, or 2% of HSE06's binding energy", "all_give_the_reaction_with_the_elements_one_sign": true, "all_give_one_effect_on_the_gap": false}, "bare_at_mid-gap_in_HSE06": [{"charge": "0", "net_spin_moment_mu_B": 1, "atoms": [{"atom": "Si112", "bonds_angstrom": {"O195": 1.62, "O199": 1.626, "O151": 1.645}, "bond_angles_degrees": [105.6, 109.5, 112.3], "iao_charge": 1.4, "iao_charge_in_the_clean_stack": 1.59}], "largest_move_of_a_host_atom_angstrom": {"within 5 Å": 0.03, "beyond": 0.02}, "hirshfeld_spins": {"Si112": 0.7}, "hyperfine_couplings_MHz": [{"atom": "Si112", "isotope": "Si-29", "isotropic": -1169.2, "principal_values": [-1281.8, -1113.0, -1112.7]}, {"atom": "O199", "isotope": "O-17", "isotropic": -85.6, "principal_values": [-107.8, -75.2, -73.7]}, {"atom": "O195", "isotope": "O-17", "isotropic": -77.5, "principal_values": [-96.7, -68.5, -67.4]}, {"atom": "O151", "isotope": "O-17", "isotropic": -61.4, "principal_values": [-86.2, -49.5, -48.4]}], "localised_orbitals": [{"eV": -1.12, "spin": "up", "filling": 1.0, "share_on_the_near_atoms": 0.53, "largest_shares": {"Si112": 0.35, "O151": 0.06}}, {"eV": -1.08, "spin": "up", "filling": 1.0, "share_on_the_near_atoms": 0.4, "largest_shares": {"Si112": 0.26, "O151": 0.04, "O199": 0.04}}], "included_correction_for_periodic_images_eV": 0.0}], "passivated_in_HSE06": [{"charge": "0", "net_spin_moment_mu_B": 0, "atoms": [{"atom": "Cl209", "bonds_angstrom": {"Si112": 2.03}, "iao_charge": -0.31}, {"atom": "Si112", "bonds_angstrom": {"O195": 1.605, "O199": 1.609, "O151": 1.624, "Cl209": 2.03}, "bond_angles_degrees": [107.5, 107.6, 109.1, 109.5, 110.5, 112.5], "iao_charge": 1.69, "iao_charge_in_the_clean_stack": 1.59}], "new_bonds_angstrom": {"Si112–Cl209": 2.03}, "largest_move_of_a_host_atom_angstrom": {"within 5 Å": 0.22, "beyond": 0.12}, "included_correction_for_periodic_images_eV": 0.0, "near_atoms_angstrom": {"Cl209": [0.42, 0.77, -0.51], "Si112": [-0.42, -0.77, 0.51], "O195": [-1.26, -1.65, -0.55], "O199": [-1.4, -0.18, 1.64], "O151": [0.74, -1.72, 1.12], "Si130": [2.05, -2.49, 0.54], "O143": [2.98, -1.35, -0.14], "Si121": [-1.88, -2.13, -1.94], "Si129": [-2.34, 0.63, 2.68], "O145": [-1.71, -1.01, -3.08], "O178": [0.61, 3.41, 1.52], "O162": [-1.75, 3.47, 0.32], "O164": [1.56, -3.58, -0.55], "O202": [2.86, 2.2, 1.9], "O189": [-3.04, 1.93, 1.99], "Si142": [-0.47, 4.34, 0.77], "H115": [-0.54, 3.97, -2.05], "O114": [-1.0, 3.57, -2.8], "O160": [-1.12, -3.4, 3.44]}}], "run_times": ["r²SCAN relaxation in our DFT code, 8 runs (207 to 208 atoms): 37 to 282 s each on 16 vCPUs (AMD EPYC).", "search of the defect's forms with the learned potential PET-MAD, 3 runs (207 to 208 atoms): 185 to 266 s each on 16 vCPUs (AMD EPYC, Intel Xeon).", "r²SCAN single point with a search for lower states in our DFT code, 4 runs (207 to 208 atoms): 97 to 563 s each on 16 vCPUs (AMD EPYC).", "r²SCAN rough single points on the proposed forms in our DFT code, 4 runs (207 to 208 atoms): 17 to 113 s each on 16 vCPUs (AMD EPYC, AMD EPYC 9755, Intel Xeon).", "HSE06 relaxation in our DFT code, 4 runs (207 to 208 atoms): 168 to 451 s each on 16 vCPUs (AMD EPYC).", "HSE06 single point with a search for lower states in our DFT code, 2 runs (208 atoms): 30 to 34 s each on one H100.", "HSE06 relaxation in our DFT code (207 atoms): 29 s on one H200.", "HSE06 single point with a search for lower states in our DFT code, 3 runs (207 atoms): 29 to 36 s each on one H200.", "HISS single point with a search for lower states in our DFT code, 4 runs (207 to 208 atoms): 42 to 62 s each on one H200.", "TASK single point with a search for lower states in our DFT code, 4 runs (207 to 208 atoms): 91 to 146 s each on 16 vCPUs (AMD EPYC).", "r²SCAN relaxation in our DFT code (208 atoms): 11 s on one H100.", "relaxations with a learned potential, and not DFT, 2 runs (208 atoms): 4 to 6 s each on one shared H100.", "r²SCAN single point with a search for lower states in our DFT code (208 atoms): 21 s on one H100.", "HSE06 relaxation in our DFT code (208 atoms): 16 s on one H100.", "HISS single point with a search for lower states in our DFT code (208 atoms): 55 s on one H100."]}